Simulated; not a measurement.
{"formula": "CaSnF6", "space_group": "P312", "property": "relaxed structure and formation energy", "method": {"name": "r²SCAN", "program": "dft", "known_error": "On oxides and halides in our tests, it missed measured formation enthalpies by 0.07 eV per atom and volumes by 1% on average. Its competing phases and elements may have used any of our builds. Put on one zero, their energies agreed within 0.13 meV per atom in nine of ten, but about one magnetic run in fifty ended in another state."}, "notes": ["A learned potential took the relaxation's first steps, and DFT finished it. No distortion of lower symmetry was looked for, except any that an order of spins or orbitals brings, so the crystal may be unstable against one.", "The values with spin–orbit coupling rest on a further run, with no atom moved. All the others leave it out.", "The hull is built from a list of measured and predicted phases of these elements, in the same method. Most of those were relaxed by a learned potential and then loosely by DFT, which in a few left the potential's cell as it was.", "The formation energy is relative to fcc Ca, grey Sn and F₂ molecules.", "The gap of a halide in r²SCAN is typically 25 to 35% too narrow, by our tests."], "structure": {"cell": {"a": 5.251, "c": 5.105}, "sites": [["Ca", "1a", 0, 0, 0], ["Sn", "1d", "1/3", "2/3", 0.5], ["F", "6l", 0.037, 0.3576, 0.2713]], "relaxed_in": "r²SCAN", "before_relaxation": {"source": "a calculated one from the Alexandria database", "space_group": "P312", "cell": {"a": 5.377, "c": 5.144}, "sites": [["Ca", "1a", 0, 0, 0], ["Sn", "1d", "1/3", "2/3", 0.5], ["F", "6l", 0.042, 0.3576, 0.2697]]}}, "values": {"formation_energy_eV_per_atom": -3.313, "energy_above_hull_meV_per_atom": 7, "cohesive_energy_eV_per_atom": 4.64, "band_gap_eV": 6.57, "gap_is_direct": false, "least_direct_gap_eV": 6.61, "density_g_per_cm3": 3.72, "volume_Å3_per_atom": 15.24, "magnetic_order": "none", "formation_energy_with_spin_orbit_eV_per_atom": -3.31, "band_gap_with_spin_orbit_eV": 6.56, "least_direct_gap_with_spin_orbit_eV": 6.6, "dimensions_of_bonding": 3, "is_polar": false, "nearest_neighbours_Å": {"Sn–F": 1.97, "Ca–F": 2.26}, "neighbours": {"Ca": "6 F at 2.26 Å [CaF₆ octahedron, angles 86 to 100°]", "Sn": "6 F at 1.97 Å [SnF₆ octahedron]", "F": "1 Sn at 1.97 Å and 1 Ca at 2.26 Å"}, "shortest_distances_of_other_pairs_Å": {"Ca–Sn": 3.96}, "lowest_mixture_of_other_formulas": [{"formula": "SnF4", "space_group": "I4/mmm", "share_of_atoms": 0.625, "formation_energy_eV_per_atom": -2.623, "structure_is_from": "the Materials Project"}, {"formula": "CaF2", "space_group": "Fm-3m", "share_of_atoms": 0.375, "formation_energy_eV_per_atom": -4.245, "structure_is_from": "the Materials Project"}], "energy_above_that_mixture_meV_per_atom": -83}, "notes_on_the_results": {"notes": ["Through its 6 F, Ca shares corners with 6 Sn. Through its 6 F, Sn shares corners with 6 Ca.", "The crystal lies 7 meV per atom above another structure of this formula, one from the Materials Project in space group R-3. That structure has a formation energy of −3.320 eV per atom and 17.7 Å³ per atom, and is listed with 8 atoms in its primitive cell. On its own mesh of k-points, that structure's gap is 6.7 eV in r²SCAN.", "No moments survive from a start with parallel spins.", "The band gap is indirect, from a point near k = (0, 0, 0.38) to Γ. The least direct gap lies at Γ. Here k is in the reciprocal axes of the conventional cell."]}, "run_times": {"relaxation_and_ground_state": ["The learned potential PET-MAD, first guess at the structure, which DFT may not use (8 atoms): 11 s on 4 vCPUs (AMD EPYC).", "r²SCAN single point, 3 runs (8 atoms): from 5 s (4×4×4 k-mesh) to 11 s (392 k-points) on 4 vCPUs (AMD EPYC), summing to 26 s.", "r²SCAN relaxation (8 atoms, 96 k-points, 6 steps): 13 s on 4 vCPUs (AMD EPYC).", "r²SCAN single point with band energies, 2 runs (8 atoms, 96 k-points): 7 s (bands at 9 k-points) and 12 s (bands at 65 k-points) on 4 vCPUs (AMD EPYC).", "r²SCAN+SOC single point with band energies (8 atoms, 4×4×4 k-mesh, bands at 11 k-points): 14 s on 4 vCPUs (AMD EPYC).", "Together these used 5.5 vCPU-minutes."]}}